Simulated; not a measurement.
{"formula": "Ti3SiC2", "space_group": "P6_3/mmc", "property": "relaxed structure and ground state", "method": {"name": "revPBE", "program": "dft", "in_general": "The crystal is relaxed with density functional theory in a plane-wave PAW code, using revPBE, a GGA functional, with spin. DFT starts from a learned potential's guess (PET-MAD or PET-OMat) where that lies near the starting structure, and from the starting structure too where the guess goes far. A few collinear magnetic orders are tried wherever a moment survives, and the relaxation keeps the starting symmetry unless such an order lowers it. All this is at 0 K, for perfectly ordered crystals, without zero-point energy, spin–orbit coupling, a Hubbard U or long-range dispersion forces."}, "values": {"volume_Å3_per_atom": 12.25, "density_g_per_cm3": 4.42, "formation_energy_eV_per_atom": -0.805, "band_gap_eV": 0.0, "magnetic_order": "none"}, "structure": {"cell": {"a": 3.087, "c": 17.809}, "sites": [["Ti", "2a", 0, 0, 0], ["Ti", "4f", "1/3", "2/3", 0.1346], ["Si", "2b", 0, 0, 0.25], ["C", "4f", "1/3", "2/3", 0.5723]], "relaxed_in": "revPBE", "starting_structure": "a measured one from the Crystallography Open Database", "before_relaxation": {"space_group": "P6_3/mmc", "cell": {"a": 3.058, "c": 17.623}, "sites": [["Ti", "2a", 0, 0, 0], ["Ti", "4f", "1/3", "2/3", 0.1355], ["Si", "2b", 0, 0, 0.25], ["C", "4f", "1/3", "2/3", 0.5722]]}}, "measured": ["Measured at an unlisted temperature: a = 3.058 Å and c = 17.623 Å (Kisi et al., Journal of Physics and Chemistry of Solids, 1998; COD 9009647). The relaxed volume is 3.0% larger. In the measured cell, the relaxed fractional coordinates put every atom within 0.02 Å of its measured place."], "notes_on_the_results": {"notes": ["Relaxed Ti₃SiC₂: space group P6_3/mmc, 12 atoms in the primitive cell, 12.25 Å³ per atom, 4.42 g/cm³", "Neighbours: Ti1 has 6 C at 2.20 Å and 12 Ti (6 at 2.99 and 6 at 3.09 Å) [TiC₆ octahedron]. Ti2 has 3 C at 2.10 Å, 3 Si at 2.72 Å and 9 Ti (3 at 2.99 and 6 at 3.09 Å). Si has 6 Ti at 2.72 Å. C has 6 Ti (3 at 2.10 and 3 at 2.20 Å) [CTi₆ octahedron, angles 88 to 95°]. The shortest Si–Si distance is 3.09 Å.", "Formation energy: −0.805 eV per atom, from hcp Ti (space group P6_3/mmc), Si (space group Fd-3m) and graphite (space group P6_3/mmc).", "Magnetism: no moments. No lower state came from starting with parallel spins.", "Band gap (revPBE): none, so it is a metal. The density of states at the Fermi level, averaged over about 0.1 eV, is 0.37 per eV per atom."]}, "run_times": {"this_calculation": ["revPBE single point, 5 runs (12 atoms): from 4 s (288 k-points, light settings) to 16 s (288 k-points, spin-polarised, light settings) on 4 vCPUs, summing to 43 s.", "revPBE relaxation (12 atoms, 432 k-points, 6 steps): 25 s on 4 vCPUs (AMD EPYC).", "revPBE single point with band energies (12 atoms, 507 k-points, bands at 153 k-points): 10 s on 4 vCPUs (AMD EPYC).", "Together these used 5.2 vCPU-minutes."]}}